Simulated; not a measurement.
{"formula": "Sm2O3", "space_group": "C2/m", "property": "a structure, formation energy and energy above competing phases from up to four learned potentials", "method": {"name": "a look by learned potentials, starting from the crystal as relaxed in r²SCAN", "program": "UPET 0.3.1; MACE 0.3.16; ASE 3.30", "run_in": "the learned potential PET-OMat", "as_run": ["Learned potentials relaxed the crystal again, with its symmetry kept, so the structure and all values here come from their relaxations and not from DFT's. They give no moments and no gap. This is PET-OMat's structure."], "in_general": "Up to four learned potentials, and not DFT, relax the crystal, its elements and its likeliest competing phases: PET-MAD 1.6 and PET-OMATPES, which learned r²SCAN, and PET-OMat and MACE-MPA-0, which learned PBE. The first that suits it gives the values. None has dispersion or tells magnetic orders apart. For nine in ten dense, nonmagnetic crystals, volume was within 1% of r²SCAN's, and energy above competing phases within 25 meV per atom. ASE relaxes each structure, and our own scripts compare their energies. A gas is taken as a solid, with a fixed correction to r²SCAN's gas in the potentials that learned that functional.", "caveats": ["PET-OMat learned PBE, so this tool's usual accuracy against r²SCAN doesn't hold here. In our tests its volumes were typically 2% larger than r²SCAN's, and its formation energies up to 0.3 eV per atom higher, though most of that cancelled in the energy above competing phases.", "Our PAW files hold the 4f electrons of Sm in the core, as those of a trivalent ion, so its 4f moments and levels are left out unless a method treats that shell by name."]}, "notes": ["potential | learned from | space group | volume (Å³ per atom) | formation energy (eV per atom) | height above the lowest mixture (meV per atom) | height above the formula's lowest other listed structure (meV per atom)", "PET-MAD is left out, since it didn't learn Sm soundly. PET-OMATPES is left out, since it learned Sm with 4f in the valence, where our DFT holds it in the core.", "PET-OMat learned PBE, so this tool's usual accuracy against r²SCAN doesn't hold here. In our tests its volumes were typically 2% larger than r²SCAN's, and its formation energies up to 0.3 eV per atom higher, though most of that cancelled in the energy above competing phases.", "Fixed settings of the potentials' relaxations of a crystal and its competing phases, unless a run says otherwise: BFGS moves the atoms and the cell together, in steps of up to 0.15 Å, until the forces are under 0.003 eV/Å or ten energies in a row lie within 0.04 meV per atom. It stops after 300 steps, or fewer in a cell of over 20 atoms, and has then settled only if its energy moved by under 2 meV per atom in the last fifth of those steps."], "values": {"volume_in_a_learned_potential_at_its_own_relaxed_structure_in_Å³_per_atom": 15.24, "formation_energy_in_a_learned_potential_at_its_own_relaxed_structures_in_eV_per_atom": -3.416, "energy_above_competing_phases_in_a_learned_potential_at_its_own_relaxed_structures_in_meV_per_atom": 34}, "structure": {"cell": {"a": 14.233, "b": 3.614, "c": 8.856, "beta": 99.92}, "sites": [["Sm", "4i", 0.1348, 0, 0.4879], ["Sm", "4i", 0.1904, 0, 0.1377], ["Sm", "4i", 0.4663, 0, 0.188], ["O", "2a", 0, 0, 0], ["O", "4i", 0.027, 0, 0.6558], ["O", "4i", 0.2963, 0, 0.3744], ["O", "4i", 0.3248, 0, 0.0279], ["O", "4i", 0.3712, 0, 0.7155]], "relaxed_in": "r²SCAN", "starting_structure": "a measured one from the Crystallography Open Database"}, "notes_on_the_results": {"notes": ["Learned potentials relaxed the crystal again, with its symmetry kept, so the structure and all values here come from their relaxations and not from DFT's. They give no moments and no gap. This is PET-OMat's structure.", "Relaxed Sm₂O₃: space group C2/m, 15 atoms in the primitive cell, 15.24 Å³ per atom, 7.60 g/cm³", "{\"group\": \"C2/m\", \"cell\": {\"a\": 14.374, \"b\": 3.627, \"c\": 8.911, \"beta\": 100.23}, \"sites\": [[\"Sm\", \"4i\", 0.1346, 0, 0.4888], [\"Sm\", \"4i\", 0.1912, 0, 0.138], [\"Sm\", \"4i\", 0.4672, 0, 0.1872], [\"O\", \"2a\", 0, 0, 0], [\"O\", \"4i\", 0.0276, 0, 0.6563], [\"O\", \"4i\", 0.2958, 0, 0.3757], [\"O\", \"4i\", 0.3248, 0, 0.0285], [\"O\", \"4i\", 0.3713, 0, 0.7164]]}", "Neighbours: Sm1 has 7 O at 2.31 to 2.69 Å. Sm2 has 7 O (6 at 2.30 to 2.49 and 1 at 2.80 Å). Sm3 has 6 O at 2.27 to 2.56 Å [SmO₆ octahedron, uneven bonds, angles 81 to 108°; 1 more O at 3.22 Å]. O1 has 6 Sm (4 at 2.56 and 2 at 2.80 Å). O2 has 4 Sm (2 at 2.28, 1 at 2.33 and 1 at 2.46 Å). O3 has 4 Sm (2 at 2.31, 1 at 2.37 and 1 at 2.69 Å). O4 has 4 Sm (1 at 2.27, 1 at 2.30 and 2 at 2.33 Å). O5 has 5 Sm (1 at 2.33, 2 at 2.49 and 2 at 2.57 Å). The shortest Sm–Sm distance is 3.37 Å.", "PET-OMat | PBE | C2/m | 15.24 | −3.416 | −419 | 34", "MACE-MPA-0 | PBE | C2/m | 15.22 | −3.364 | −423 | 34", "Each potential's energies are on its own scale. It relaxed the elements too, and the listed phases that were likeliest to compete: 2 compounds of other formulas and 2 other structures of this formula. In PET-OMat the energy above these competing phases is 34 meV per atom, which is the height above the lowest other listed structure.", "In each potential, the lowest mixture is 76% Sm₇O₁₂ (structure by analogy, space group R-3) and 24% SmO (from the Materials Project, space group Fm-3m), by atoms. In each potential, the formula's lowest other listed structure is Sm₂O₃ (from the Materials Project, space group Ia-3).", "Relaxing the crystal took 15 steps in PET-OMat and 15 steps in MACE-MPA-0."]}, "run_times": {"this_calculation": ["The learned potentials MACE-MPA-0 and PET-OMat, relaxation in each, 8 runs: from 10 s (2 atoms) to 18 s (15 atoms) on 4 vCPUs, summing to 2.0 min.", "The learned potentials MACE-MPA-0, PET-MAD, PET-OMat and PET-OMATPES, relaxation in each (8 atoms): 48 s on 4 vCPUs (AMD EPYC).", "Together these used 11 vCPU-minutes."]}}